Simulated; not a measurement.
{"material": "amorphous SiO₂", "defect": "As in place of Si", "method": "These results are calculated by density functional theory, in the hybrid HSE06 unless a key names another functional. The film is modelled by 6 periodic cells, with no surface, which were chosen from 12 for a low energy, a wide gap and few dangling bonds. First the learned potential PET-MAD-S 1.6 quenched them from the melt at about 80 K/ps, with springs to keep hot anions from pairing. r²SCAN then aged each by keeping whichever of over 100 local disturbances lowered it, and r²SCAN+rVV10 relaxed it to zero stress. Plain r²SCAN then relaxed its atoms once more. Each site is a random Si atom of a cell. The film only relaxes about the defect, and isn't melted or annealed with it, so an impurity that was there during growth may be bonded otherwise. Our plane-wave PAW DFT code relaxed each charge at fixed volume and spin, first in r²SCAN (500 eV) from distorted starts and from the neighbouring charges' structures, and then in HSE06 (450 eV) from the best of those, at the k-point (¼, ¼, ¼), with Γ too for the band edges. Spin–orbit coupling and zero-point motion are left out. Charged cells have Kumagai and Oba's correction, and vertical levels that of Gake et al., both in our own code, with the film's dielectric constants from perturbation theory in r²SCAN, at Γ in one to three of its cells.", "known_error": "In our tests, mostly on vacancies, H and main-group guests in oxides and nitrides, a site's thermodynamic level in HSE06 moved by 0.05 eV in VASP at the same structures (root mean square), by 0.2 in a cell four times as large, and by 0.2 with 60% more starts, which moved a mean of six sites by 0.1. Most hardly moved, and a few by 1 eV or more. Those starts moved HSE06's vertical levels by 0.4 eV, and formation energies in both HSE06 and r²SCAN by 0.2, apart from two sites in Si₃N₄. Where we compared them, HSE06's gaps of such cells lay from about 1.5 eV under measured ones (SiO₂ and AlN) to about 1 over (Nb₂O₅), so whether a level near an edge is in a real film's gap isn't settled.", "check_against_measurements": "In HSE06, eleven vertical levels in amorphous oxides were 0.9 eV from measured absorption, photoemission and detrapping energies (root mean square), which misses our bar of 0.6, though an absorption also has the attraction that these leave out. The error in a change was 1.2 eV, against 2.1 for predicting none. HSE06's thermodynamic levels in two silicate glasses failed against redox potentials in melts: under 80% of pairs were in order, and changes were worse than predicting none. A melt compensates each charge and these cells don't, and the errors follow the defect's charge, by about 1 eV for each unit.", "warnings": ["Some of these results are doubtful; see the notes after them."], "definitions": "A level is the Fermi level at which two relaxed charges are equal in energy, whatever barrier lies between them. A vertical level keeps the atoms of its first charge, and has no attraction between electron and hole. Each method's edges are its own highest filled and lowest empty levels of the same cell with nothing added. They can be tail states, and they and the film's own traps can lie on the miscoordinated atoms that a fast quench leaves. U is the level at which a charge gains an electron less that at which it loses one. It is given only at sites where every carrier is on or beside the defect, and the spin on the As changes in both steps with no bond between anions made or broken, so its mean needn't be the difference of the mean levels. A carrier counts as spread if under about half of it lies in a sphere of 15 atoms' volume. So small a cell can't hold a shallow, hydrogen-like state. A state with no unpaired electron is spin-restricted. Each method has its own state of each charge, which is the lowest that it found, except that one with a spread carrier has to be 0.7 eV lower to count, and one with a carrier trapped elsewhere 0.5 eV. Charges that weren't tried can be lower, as the film itself can trap further carriers. A bond is any contact within 0.45 Å of the covalent radii's sum that no third atom bridges at over 80°. Formation energies have the Fermi level at the method's own valence edge, and exchange atoms with black As and Si. They leave out what the glass itself gained, where undoing the defect shows a gain. If the As held all the change, its formal valence would be the charge plus 4. An atom's spin or share is that in its Voronoi cell.", "charges_tried": ["+1", "0", "−1"], "site": "4 of 6", "place_angstrom": [1.97, 6.35, 1.17], "bonds_of_the_Si_that_was_there_in_r2scan": "O at 1.60, O at 1.60, O at 1.61, O at 1.64 Å", "the_host_cells_atoms_by_number_of_bonds_in_r2scan": {"O": {"2": 72}, "Si": {"4": 36}}, "structure_before_relaxing_made_from_the_r2scan_host": {"lattice_angstrom": [[11.41, 0.223, 0.147], [0.223, 12.046, -0.093], [0.147, -0.094, 12.041]], "positions_angstrom": {"O1": [6.45, 6.72, 9.76], "O2": [2.23, 5.91, 9.3], "O3": [4.02, 2.93, 5.45], "O4": [10.4, 8.56, 7.47], "O5": [5.74, 7.65, 3.22], "O6": [7.11, 5.96, 4.76], "O7": [0.32, 7.21, 5.34], "O8": [8.82, 6.35, 10.98], "O9": [1.37, 2.46, 5.57], "O10": [2.19, 7.84, 0.59], "O11": [10.82, 7.59, 9.81], "O12": [8.54, 3.82, 3.38], "O13": [9.56, 9.75, 0.67], "O14": [0.62, 6.13, 2.06], "O15": [2.11, 3.49, 10.1], "O16": [2.99, 0.72, 0.73], "O17": [9.32, 1.79, 11.4], "O18": [7.53, 3.39, 10.34], "O19": [2.1, 5.39, -0.1], "O20": [8.38, 8.29, 9.2], "O21": [4.98, 0.57, 4.84], "O22": [0.73, 9.84, 1.33], "O23": [10.17, 10.09, 9.67], "O24": [11.16, 5.97, 7.54], "O25": [3.62, 11.52, 2.97], "O26": [10.0, 3.88, 6.52], "O27": [7.49, 8.54, 4.92], "O28": [10.43, 8.42, 2.69], "O29": [8.2, 3.86, 0.78], "O30": [3.13, 5.92, 2.19], "O31": [2.86, -0.24, 10.22], "O32": [2.95, 11.1, 7.57], "O33": [11.42, 5.29, 10.76], "O34": [10.65, 7.32, 0.34], "O35": [8.27, 2.16, 5.46], "O36": [7.47, 8.48, 11.68], "O37": [3.11, 10.21, 0.08], "O38": [9.35, 5.94, 2.15], "O39": [6.85, 1.59, 12.06], "O40": [8.44, 2.44, 8.03], "O41": [0.8, 11.22, 8.96], "O42": [5.89, 10.27, 3.75], "O43": [2.76, 7.3, 4.4], "O44": [5.35, 11.64, 11.32], "O45": [9.19, 6.81, 5.99], "O46": [11.1, 11.71, 11.49], "O47": [2.26, 4.69, 4.49], "O48": [6.73, 4.58, 8.16], "O49": [2.59, 4.38, 7.09], "O50": [1.54, 11.88, 5.49], "O51": [7.61, 9.15, 2.22], "O52": [5.39, 0.44, 1.81], "O53": [3.8, 2.08, 2.99], "O54": [6.28, 2.6, 3.87], "O55": [11.81, 1.99, 10.95], "O56": [10.29, 11.2, 2.79], "O57": [11.46, 3.49, 8.66], "O58": [3.84, 10.42, 5.31], "O59": [6.74, 5.4, 2.25], "O60": [1.11, 9.35, 10.81], "O61": [11.14, 1.33, 4.03], "O62": [2.44, 7.03, 6.97], "O63": [10.72, 1.42, 1.46], "O64": [1.68, 9.3, 5.96], "O65": [4.7, 5.42, 4.09], "O66": [1.8, 1.4, 8.53], "O67": [9.22, 4.8, 8.84], "O68": [4.54, 5.96, 8.07], "O69": [8.6, 1.27, 3.06], "O70": [7.46, 11.13, 0.4], "O71": [6.77, 7.05, 7.12], "O72": [10.57, 1.37, 6.57], "Si73": [7.89, 2.45, 3.93], "Si74": [8.23, 4.77, 2.11], "Si75": [3.82, 0.72, 2.11], "Si76": [6.12, 0.23, 0.39], "Si77": [8.0, 2.65, 11.69], "Si78": [2.95, 5.78, 7.85], "Si79": [3.76, 11.54, 11.54], "Si80": [0.41, 1.15, 5.37], "Si81": [2.25, 11.88, 8.77], "Si82": [7.95, 3.77, 8.85], "Si83": [1.83, 7.72, 5.65], "Si84": [2.46, 10.69, 6.08], "Si85": [10.61, 7.2, 6.61], "Si86": [1.05, 2.46, 9.49], "Si87": [10.56, 6.99, 1.92], "Si88": [4.66, 11.19, 4.19], "Si89": [10.52, 4.55, 7.9], "Si90": [2.54, 3.59, 5.66], "Si91": [7.95, 9.63, 0.71], "Si92": [9.93, 8.66, 9.0], "Si93": [10.43, 6.55, 10.97], "Si94": [10.15, 0.79, 2.86], "Si95": [11.5, 10.68, 10.33], "Si96": [10.6, 9.87, 1.92], "Si97": [6.05, 6.09, 3.54], "Si98": [10.74, 1.23, 11.89], "Si99": [1.75, 9.32, 0.18], "Si100": [3.17, 5.84, 3.8], "Si101": [6.7, 8.92, 3.54], "Si102": [7.73, 7.46, 10.43], "Si103": [1.66, 4.98, 10.49], "Si104": [4.8, 2.09, 4.31], "Si105": [9.32, 2.41, 6.65], "Si106": [7.63, 7.13, 5.74], "Si107": [6.13, 6.09, 8.27], "As108": [1.97, 6.35, 1.17]}}, "gap_in_hse06_ev": 7.47, "gap_in_r2scan_ev": 6.37, "levels": [{"charges": "+1/0", "above_valence_edge_in_hse06_ev": 3.81, "below_conduction_edge_in_hse06_ev": 3.66, "above_valence_edge_in_r2scan_ev": 2.81}, {"charges": "0/−1", "above_valence_edge_in_hse06_ev": 3.89, "below_conduction_edge_in_hse06_ev": 3.58, "above_valence_edge_in_r2scan_ev": 3.06}], "vertical_levels": [{"from_charge": "+1", "to_charge": "0", "above_valence_edge_in_hse06_ev": 6.42, "below_conduction_edge_in_hse06_ev": 1.05}, {"from_charge": "0", "to_charge": "+1", "above_valence_edge_in_hse06_ev": 1.41, "below_conduction_edge_in_hse06_ev": 6.06}, {"from_charge": "0", "to_charge": "−1", "above_valence_edge_in_hse06_ev": 6.15, "below_conduction_edge_in_hse06_ev": 1.32}, {"from_charge": "−1", "to_charge": "0", "above_valence_edge_in_hse06_ev": 1.45, "below_conduction_edge_in_hse06_ev": 6.02}], "u_by_charge_in_hse06_ev": {"0": 0.07}, "states_in_hse06": [{"charge": "+1", "unpaired_electrons": 0, "lowest_of_the_charges_tried_at_fermi_levels": "below 3.81 eV", "formation_energy_in_r2scan_ev": 3.91, "correction_included_in_hse06_ev": 0.49, "bonds_of_the_added_As": "O at 1.66, O at 1.66, O at 1.67, O at 1.69 Å", "unpaired_electrons_tried_in_either_method": [0], "starts": {"HSE06": 1, "r²SCAN": 7}, "largest_force_ev_per_angstrom": 0.01}, {"charge": "0", "unpaired_electrons": 1, "carriers": "on or beside the defect", "lowest_of_the_charges_tried_at_fermi_levels": "above 3.81 eV and below 3.89 eV", "formation_energy_in_r2scan_ev": 6.72, "bonds_of_the_added_As": "O at 1.72, O at 1.72, O at 1.84, O at 1.92 Å", "atoms_with_most_spin": [{"atom": "As108", "spin": 0.35}, {"atom": "O14", "spin": 0.28, "from_the_added_atom_angstrom": 1.9, "bonds": "Si at 1.62, As at 1.92 Å"}, {"atom": "O10", "spin": 0.23, "from_the_added_atom_angstrom": 1.8, "bonds": "Si at 1.62, As at 1.84 Å"}], "unpaired_electrons_tried_in_either_method": [1], "starts": {"HSE06": 1, "r²SCAN": 12}, "largest_force_ev_per_angstrom": 0.04, "relaxed_positions_of_atoms_that_moved_over_0.15_angstrom": {"O10": [2.54, 7.88, 0.16], "O11": [10.79, 7.71, 9.94], "O14": [0.39, 5.81, 2.27], "O22": [0.79, 9.59, 1.21], "O31": [2.97, -0.16, 10.15], "O34": [10.67, 7.18, 0.44], "O37": [3.11, 10.35, 0.04], "O38": [9.12, 6.01, 2.2], "O41": [0.84, 11.38, 8.93], "O56": [10.44, 11.15, 2.69], "O59": [6.59, 5.3, 2.29], "O60": [1.18, 9.47, 10.67], "Si87": [10.46, 6.88, 2.03], "Si99": [1.86, 9.35, 0.01], "As108": [1.79, 6.56, 1.19]}}, {"charge": "−1", "unpaired_electrons": 0, "carriers": "on or beside the defect", "lowest_of_the_charges_tried_at_fermi_levels": "above 3.89 eV", "formation_energy_in_r2scan_ev": 9.78, "correction_included_in_hse06_ev": 0.31, "bonds_of_the_added_As": "O at 1.72, O at 1.75, O at 1.85 Å", "unpaired_electrons_tried_in_either_method": [0, 2], "starts": {"HSE06": 1, "r²SCAN": 16}, "largest_force_ev_per_angstrom": 0.023, "relaxed_positions_of_atoms_that_moved_over_0.15_angstrom": {"O2": [2.83, 6.01, 9.43], "O4": [9.99, 8.55, 7.44], "O7": [0.32, 7.39, 5.58], "O8": [8.86, 6.51, 10.68], "O9": [1.52, 2.34, 5.65], "O10": [1.63, 7.57, -0.98], "O11": [10.63, 8.17, 9.94], "O12": [8.43, 3.67, 3.01], "O13": [9.41, 9.74, 0.54], "O14": [0.24, 5.9, 2.25], "O15": [2.08, 3.99, 10.4], "O16": [2.85, 0.19, 0.99], "O17": [9.27, 2.09, 11.58], "O18": [7.33, 3.13, 10.15], "O19": [1.99, 5.48, 0.24], "O20": [8.16, 8.73, 9.35], "O21": [5.02, 0.51, 5.05], "O22": [0.61, 9.43, 0.71], "O23": [10.04, 10.56, 9.16], "O24": [11.01, 6.1, 7.75], "O25": [3.76, 11.24, 3.23], "O26": [10.14, 3.93, 6.65], "O27": [7.74, 8.43, 4.8], "O28": [10.33, 8.42, 2.58], "O29": [7.68, 4.06, 0.54], "O30": [2.88, 5.69, 2.51], "O31": [2.52, -0.11, 10.47], "O32": [2.95, 11.39, 7.79], "O33": [11.58, 5.79, 10.47], "O34": [10.47, 7.25, 0.37], "O35": [8.42, 2.42, 5.33], "O36": [7.3, 8.32, 11.77], "O37": [2.97, 9.84, -0.33], "O38": [8.95, 6.03, 2.08], "O40": [8.45, 2.37, 7.88], "O41": [0.64, 11.96, 8.77], "O42": [6.04, 10.21, 4.14], "O43": [2.68, 7.38, 4.56], "O44": [5.14, 11.58, 11.27], "O45": [9.34, 6.63, 5.8], "O46": [10.87, 11.97, 11.25], "O47": [2.21, 4.73, 4.86], "O48": [6.9, 4.6, 8.05], "O49": [2.83, 4.23, 7.29], "O51": [7.46, 9.3, 2.2], "O52": [5.36, 0.18, 1.77], "O53": [3.83, 1.78, 3.05], "O54": [6.34, 2.35, 3.81], "O55": [11.81, 2.27, 11.05], "O56": [10.59, 11.12, 2.51], "O57": [11.68, 3.62, 8.71], "O58": [3.94, 10.4, 5.68], "O59": [6.42, 5.32, 2.34], "O60": [0.99, 9.83, 10.18], "O61": [11.37, 1.18, 3.97], "O62": [2.42, 6.84, 7.07], "O64": [1.82, 9.29, 6.41], "O65": [4.62, 5.56, 4.36], "O66": [2.18, 1.82, 8.89], "O67": [9.29, 4.54, 9.04], "O68": [4.77, 6.0, 7.71], "O69": [8.79, 1.11, 3.13], "O70": [7.32, 11.04, 0.14], "O71": [7.07, 7.08, 7.08], "Si73": [7.97, 2.35, 3.8], "Si74": [7.9, 4.78, 1.97], "Si75": [3.83, 0.37, 2.25], "Si76": [5.98, 0.13, 0.28], "Si77": [7.79, 2.67, 11.62], "Si78": [3.19, 5.71, 7.91], "Si79": [3.56, 11.3, 11.57], "Si81": [2.22, 12.28, 8.91], "Si83": [1.85, 7.76, 5.9], "Si84": [2.53, 10.73, 6.37], "Si86": [1.24, 2.86, 9.74], "Si87": [10.32, 6.91, 1.93], "Si88": [4.76, 11.09, 4.5], "Si89": [10.59, 4.58, 8.07], "Si90": [2.65, 3.51, 5.83], "Si91": [7.81, 9.6, 0.65], "Si92": [9.69, 9.01, 8.95], "Si93": [10.44, 6.85, 10.86], "Si94": [10.34, 0.69, 2.79], "Si95": [11.32, 11.17, 9.94], "Si96": [10.61, 9.74, 1.63], "Si97": [5.95, 6.11, 3.66], "Si98": [10.71, 1.44, 11.87], "Si99": [1.52, 9.1, -0.63], "Si100": [3.06, 5.86, 4.09], "Si103": [1.81, 5.67, 10.68], "Si106": [7.81, 7.04, 5.64], "Si107": [6.3, 6.11, 8.13], "As108": [1.78, 6.61, 1.52]}}], "notes_on_the_results": {"warnings": ["HSE06 often shares a hole between two O in silica, as at five of our six sites of Al there, where spin resonance finds it on one."]}}